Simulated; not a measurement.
{"property": "hyperfine couplings of a paramagnetic defect, as ESR and ENDOR would see them", "host": "rutile SnO₂", "formula": "SnO2", "defect": "Al on a site of Sn next to In on a site of Sn", "symbol": "Al_Sn–In_Sn", "charge": -1, "spin_S": "1/2", "method": "Every coupling is calculated by DFT, and not measured, in the plane-wave PAW program VASP 6.6.1 (a patched build), with the tensors as in Szász, Hornos, Marsman and Gali (Phys. Rev. B 88, 075202). Each is under its method's name: the screened hybrid HSE06; DD-PBE0, an unscreened hybrid with a share of 1/ε∞ = 0.243 of exact exchange (with ε∞ from r²SCAN in our DFT code); the meta-GGA r²SCAN; or the GGA PBEsol. With less exact exchange a trapped carrier tends to spread further. The cell has 120 sites, on r²SCAN's lattice from our DFT code, with the Γ point alone, a cutoff of 400 eV and the PAW files Al_GW, In_d, O and Sn_d_GW. The starting structure and the spin came from an earlier search over sites, shapes and spins, in r²SCAN and HSE06 in our DFT code. HSE06 relaxed it at that spin, aiming at forces under 0.05 eV/Å. Each method was then made self-consistent at that one structure and spin, from HSE06's orbitals. The contact term includes VASP's perturbative term for the core's polarisation at O, which VASP finds with a GGA's potential in every method. It leaves out the frozen core's polarisation at Al, In and Sn. The calculation is scalar-relativistic, with no spin–orbit coupling, and so has no g shift and no orbital term. It has no vibrations either. Nuclear spins, moments and abundances are from EasySpin's table, after Stone (IAEA INDC(NDS)-0658 and 0650).", "lab_check": "For nuclei other than transition-metal guests' own, the method passed its check against 73 measured couplings of 45 centres: HSE06's median error in a coupling's size was 7%, with 65 within 30%. DD-PBE0's was 7%, r²SCAN's 10% and PBEsol's 19%. HSE06's median error in 16 measured quadrupole couplings' sizes was 8%, and 58 of 71 centres had the point group of their source's model. Signs weren't checked, and many of the measured values were read from abstracts or from others' tables. Another 8 measured centres have no finished calculation.", "known_error": "In tests in HSE06 on a few centres, the largest coupling of the atom with the most spin changed by up to 7% in a cell twice as large (5 centres, in SiC, AlN, Si₃N₄ and HfO₂), by up to 3% with a higher cutoff and finer grids (9 centres), and by under 1% when relaxed further (10). In the first two of those tests, weaker couplings changed by up to 11% and 6%. All of those were at the Γ point. For five more centres in smaller cells of InGaZnO₄, In₂O₃ and ZnO, three of them at a mean-value point, the higher cutoff and finer grids changed none by over 4%. In narrower gaps the spin reaches further, and the errors are larger: for Se⁺ in Si, in PBEsol, 512 sites on a mesh changed the nearest Si's coupling by about 20%, and a weaker one by over a factor of two. Each PAW file was tested on a few small radicals or free ions, against all-electron X2C in PySCF in the same functional, with the coupling's operator by our own code. Each isotope below has VASP's error in a for the worst test with s-like spin, and for the worst with pure p or d spin, whose a comes from polarisation alone, where there was such a test. Those errors are percentages of the all-electron HSE06 value, and a positive one lies on the side away from zero. With p or d spin, much of r²SCAN's and PBEsol's difference from HSE06 in a is this error in the core's treatment, so b and the atoms' spins compare the functionals more fairly. The field gradients weren't tested in that way. Quadrupole couplings of B, Zn, Ga, Ge and In may be somewhat off. Searching 61 defects again, with three times the random moves, found a lower state at 7 of their 183 stable charges (4%).", "definitions": "Couplings are for H = S·A·I, with the state's whole spin S, and include the sign of the isotope's magnetic moment. The isotropic part a is the contact term. The axial part b is half of the dipolar principal value of largest size, so an axial tensor has a + 2b along its axis and a − b across it. At g = 2, 28.0 MHz splits a line by 1 mT. Vzz is the electric field gradient's principal value of largest size, and η is |Vxx − Vyy|/|Vzz|. In the methods other than HSE06, b and Vzz are from the principal values whose axes lie nearest to HSE06's. An atom's spin is the net spin, in electrons, of all the space that is nearer to it than to any other atom, so a vacancy's is shared among its neighbours. The parts by angular momentum are those within its PAW sphere, which misses much of a diffuse orbital and can take in some of a neighbour's. Places are in Å from the defect's middle. They and the axes are in the Cartesian frame of the primitive cell below. A small v is a vacancy.", "notes": ["The quadrupole coupling of Al may be somewhat too small, through its PAW file."], "structure_in_HSE06": {"in_words": "One Al lies on a 6-fold site of Sn, with 6 O at 1.86 to 2.06 Å. One In lies on a 6-fold site of Sn, with 6 O at 2.11 to 2.31 Å. Those two atoms are 3.94 Å apart.", "atoms_as_element_x_y_z_spin": ["Al -1.27 -1.26 -0.82 -0.01", "In 1.27 1.26 0.82 0.00", "O -2.60 -2.57 -0.81 0.00", "O -0.27 -2.03 0.66 0.02", "O -2.04 -0.26 0.66 0.02", "O -2.05 -0.27 -2.31 0.03", "O -0.28 -2.05 -2.31 0.03", "O 0.19 0.19 -0.91 0.90", "O 2.19 2.19 2.48 0.00", "O 2.72 -0.28 0.77 0.01", "O -0.27 2.72 0.77 0.01", "O 2.16 2.15 -0.89 0.00", "O 0.30 0.29 2.44 0.00"]}, "spin_on_all_atoms_by_element": {"HSE06": {"Al": -0.01, "In": 0.0, "O": 1.02, "Sn": -0.01}, "DD-PBE0": {"Al": -0.01, "In": 0.0, "O": 1.02, "Sn": -0.01}, "r²SCAN": {"Al": -0.01, "In": -0.01, "O": 1.03, "Sn": -0.01}, "PBEsol": {"Al": -0.01, "In": 0.0, "O": 1.03, "Sn": -0.02}}, "isotopes": {"¹¹⁵In": {"I": "9/2", "γ/2π_MHz/T": 9.386, "Q_barn": 0.77, "natural_abundance_percent": 95.71, "tests_on_radicals": {"with s-like spin": {"all_electron_a_in_HSE06_MHz": 3007, "VASP's_error_percent": {"HSE06": -3, "r²SCAN": 0, "PBEsol": 1}}, "with pure p spin": {"all_electron_a_in_HSE06_MHz": -489, "VASP's_error_percent": {"HSE06": -3, "r²SCAN": 2, "PBEsol": -2}}, "VASP's_error_in_b_in_HSE06_percent": 0}}, "²⁷Al": {"I": "5/2", "γ/2π_MHz/T": 11.103, "Q_barn": 0.1466, "natural_abundance_percent": 100.0, "tests_on_radicals": {"with s-like spin": {"all_electron_a_in_HSE06_MHz": 640, "VASP's_error_percent": {"HSE06": -1, "r²SCAN": -5, "PBEsol": 0}}, "with pure p spin": {"all_electron_a_in_HSE06_MHz": -118, "VASP's_error_percent": {"HSE06": 4, "r²SCAN": 11, "PBEsol": -4}}, "VASP's_error_in_b_in_HSE06_percent": 0}}, "¹⁷O": {"I": "5/2", "γ/2π_MHz/T": -5.774, "Q_barn": -0.0256, "natural_abundance_percent": 0.038, "tests_on_radicals": {"with s-like spin": {"all_electron_a_in_HSE06_MHz": -275, "VASP's_error_percent": {"HSE06": 3, "r²SCAN": 15, "PBEsol": 6}}, "with pure p spin": {"all_electron_a_in_HSE06_MHz": -58.8, "VASP's_error_percent": {"HSE06": 5, "r²SCAN": 69, "PBEsol": 19}}, "VASP's_error_in_b_in_HSE06_percent": 2}}, "¹¹⁹Sn": {"I": "1/2", "γ/2π_MHz/T": -15.966, "natural_abundance_percent": 8.59, "tests_on_radicals": {"with s-like spin": {"all_electron_a_in_HSE06_MHz": -4108, "VASP's_error_percent": {"HSE06": -2, "r²SCAN": -3, "PBEsol": 4}}, "with pure p spin": {"all_electron_a_in_HSE06_MHz": -1134, "VASP's_error_percent": {"HSE06": -9, "r²SCAN": -22, "PBEsol": 8}}, "VASP's_error_in_b_in_HSE06_percent": 0}}}, "about_the_shells": "No symmetry was imposed on the runs. The approximate point group has those of the crystal's operations that keep the nearby atoms within 0.07 Å (0.2 Å in a flexible network, if its bonds match), and the main spins and their couplings within 15%, in HSE06 or on a mesh if one was run. Spins and tensors are averaged over it, since the supercell and its k-point often have less symmetry than the defect. Where they split like nuclei by more than that, the group found is too low. A shell is the nuclei of one element that lie about as far from the defect's middle and whose principal values match within about 5% of the largest, by symmetry or by chance. Its values are their mean, and its place, neighbours and axis are those of one of them. Only the defect's own atoms, those with the most spin and the most strongly coupled are given, and none that lies nearly as close to the defect's image in the next cell. The values are for one frozen structure, whose spin can be gathered on fewer atoms than ESR finds. A real centre that hops or tunnels between like distortions shows their average, and one on another of the host's sites may differ.", "approximate_point_group": "Cs", "shells": [{"nucleus": "¹¹⁵In", "count": 1, "role": "the defect's own", "place_Å": "1.27 1.26 0.82", "from_the_nearest_atom_with_the_most_spin_Å": 2.31, "neighbours": "6 O at 2.11 to 2.31 Å", "spin_on_each_atom": {"HSE06": -0.004, "DD-PBE0": -0.004, "r²SCAN": -0.005, "PBEsol": -0.004}, "spin_in_its_sphere_in_HSE06": {"s": -0.002, "p": -0.004, "d": -0.001}, "isotropic_a_MHz": {"HSE06": -50.4, "DD-PBE0": -49.6, "r²SCAN": -54.6, "PBEsol": -64.7}, "axial_b_MHz": {"HSE06": -2.06, "DD-PBE0": -2.03, "r²SCAN": -2.14, "PBEsol": -1.72}, "principal_values_in_HSE06_MHz": [-54.5, -48.6, -48.0], "axis_of_b_in_HSE06": "0.54 0.54 0.65", "quadrupole_coupling_eQVzz/h_MHz": {"HSE06": 168, "DD-PBE0": 168, "r²SCAN": 152, "PBEsol": 139}, "η_in_HSE06": 0.29}, {"nucleus": "²⁷Al", "count": 1, "role": "the defect's own", "place_Å": "-1.27 -1.26 -0.82", "from_the_nearest_atom_with_the_most_spin_Å": 2.06, "neighbours": "6 O at 1.86 to 2.06 Å", "spin_on_each_atom": {"HSE06": -0.008, "DD-PBE0": -0.008, "r²SCAN": -0.009, "PBEsol": -0.007}, "spin_in_its_sphere_in_HSE06": {"s": -0.002, "p": -0.003, "d": -0.002}, "isotropic_a_MHz": {"HSE06": -14.3, "DD-PBE0": -14.2, "r²SCAN": -15.1, "PBEsol": -14.6}, "axial_b_MHz": {"HSE06": 1.0, "DD-PBE0": 1.0, "r²SCAN": 0.73, "PBEsol": 0.48}, "principal_values_in_HSE06_MHz": [-15.5, -15.2, -12.3], "axis_of_b_in_HSE06": "0.71 0.71 -0.05", "quadrupole_coupling_eQVzz/h_MHz": {"HSE06": -2.7, "DD-PBE0": -2.69, "r²SCAN": -2.28, "PBEsol": -2.09}, "η_in_HSE06": 0.37}, {"nucleus": "¹⁷O", "count": 1, "role": "the one with the most spin in HSE06", "place_Å": "0.19 0.19 -0.91", "neighbours": "1 Al at 2.06 Å, 1 Sn at 2.18 Å and 1 In at 2.31 Å", "spin_on_each_atom": {"HSE06": 0.899, "DD-PBE0": 0.897, "r²SCAN": 0.778, "PBEsol": 0.56}, "spin_in_its_sphere_in_HSE06": {"s": 0.013, "p": 0.713}, "isotropic_a_MHz": {"HSE06": -51.8, "DD-PBE0": -51.3, "r²SCAN": -93.8, "PBEsol": -21.6}, "core's_part_of_a_in_HSE06_MHz": 113, "axial_b_MHz": {"HSE06": -131, "DD-PBE0": -131, "r²SCAN": -115, "PBEsol": -80.3}, "principal_values_in_HSE06_MHz": [-314, 80.2, 78.3], "axis_of_b_in_HSE06": "0.71 -0.71 0.00", "quadrupole_coupling_eQVzz/h_MHz": {"HSE06": -13.6, "DD-PBE0": -13.6, "r²SCAN": -11.1, "PBEsol": -5.72}, "η_in_HSE06": 0.26}, {"nucleus": "¹¹⁹Sn", "count": 1, "place_Å": "1.27 1.27 -2.46", "from_the_nearest_atom_with_the_most_spin_Å": 2.18, "neighbours": "6 O at 2.01 to 2.18 Å", "spin_on_each_atom": {"HSE06": -0.006, "DD-PBE0": -0.006, "r²SCAN": -0.007, "PBEsol": -0.006}, "spin_in_its_sphere_in_HSE06": {"s": -0.003, "p": -0.007, "d": -0.002, "f": 0.001}, "isotropic_a_MHz": {"HSE06": 130, "DD-PBE0": 130, "r²SCAN": 138, "PBEsol": 162}, "axial_b_MHz": {"HSE06": 6.99, "DD-PBE0": 6.9, "r²SCAN": 6.69, "PBEsol": 5.15}, "principal_values_in_HSE06_MHz": [144, 125, 121], "axis_of_b_in_HSE06": "-0.55 -0.55 0.62"}, {"nucleus": "¹¹⁹Sn", "count": 1, "place_Å": "-1.14 -1.14 -3.94", "from_the_nearest_atom_with_the_most_spin_Å": 3.56, "neighbours": "6 O at 2.06 to 2.10 Å", "spin_on_each_atom": {"HSE06": -0.001, "DD-PBE0": -0.001, "r²SCAN": -0.001, "PBEsol": -0.001}, "isotropic_a_MHz": {"HSE06": 22.2, "DD-PBE0": 22.4, "r²SCAN": 39.7, "PBEsol": 45.4}, "axial_b_MHz": {"HSE06": -0.45, "DD-PBE0": -0.45, "r²SCAN": -0.42, "PBEsol": -0.34}, "principal_values_in_HSE06_MHz": [22.9, 22.4, 21.3], "axis_of_b_in_HSE06": "0.46 0.46 0.76"}, {"nucleus": "¹¹⁹Sn", "count": 1, "place_Å": "-1.13 -1.13 2.31", "from_the_nearest_atom_with_the_most_spin_Å": 3.72, "neighbours": "6 O at 2.02 to 2.11 Å", "spin_on_each_atom": {"HSE06": 0.0, "DD-PBE0": 0.0, "r²SCAN": -0.001, "PBEsol": -0.001}, "isotropic_a_MHz": {"HSE06": 16.1, "DD-PBE0": 16.0, "r²SCAN": 28.2, "PBEsol": 35.2}, "axial_b_MHz": {"HSE06": -0.41, "DD-PBE0": -0.41, "r²SCAN": -0.39, "PBEsol": -0.33}, "principal_values_in_HSE06_MHz": [16.7, 16.3, 15.3], "axis_of_b_in_HSE06": "-0.43 -0.43 0.79"}, {"nucleus": "¹⁷O", "count": 2, "place_Å": "-2.05 -0.27 -2.31", "from_the_nearest_atom_with_the_most_spin_Å": 2.68, "neighbours": "1 Al at 1.95 Å and 2 Sn at 2.05 to 2.06 Å", "spin_on_each_atom": {"HSE06": 0.026, "DD-PBE0": 0.026, "r²SCAN": 0.049, "PBEsol": 0.066}, "spin_in_its_sphere_in_HSE06": {"s": 0.001, "p": 0.024}, "isotropic_a_MHz": {"HSE06": -3.94, "DD-PBE0": -3.85, "r²SCAN": -6.55, "PBEsol": -3.31}, "core's_part_of_a_in_HSE06_MHz": 3.98, "axial_b_MHz": {"HSE06": -5.01, "DD-PBE0": -5.07, "r²SCAN": -8.39, "PBEsol": -10.4}, "principal_values_in_HSE06_MHz": [-13.9, 1.14, 1.0], "axis_of_b_in_HSE06": "0.77 0.48 0.42", "quadrupole_coupling_eQVzz/h_MHz": {"HSE06": 5.65, "DD-PBE0": 5.63, "r²SCAN": 4.98, "PBEsol": 4.77}, "η_in_HSE06": 0.38}, {"nucleus": "¹¹⁹Sn", "count": 1, "place_Å": "3.59 3.61 -0.82", "from_the_nearest_atom_with_the_most_spin_Å": 4.83, "neighbours": "6 O at 2.05 to 2.07 Å", "spin_on_each_atom": {"HSE06": 0.0, "DD-PBE0": 0.0, "r²SCAN": -0.001, "PBEsol": -0.001}, "isotropic_a_MHz": {"HSE06": 11.7, "DD-PBE0": 11.8, "r²SCAN": 17.3, "PBEsol": 24.1}, "axial_b_MHz": {"HSE06": 0.41, "DD-PBE0": 0.4, "r²SCAN": 0.44, "PBEsol": 0.4}, "principal_values_in_HSE06_MHz": [12.5, 11.3, 11.3], "axis_of_b_in_HSE06": "0.71 0.71 0.02"}], "agreement_between_methods": {"about": "Each is against HSE06. The overlap is 1 − Σ|s − s′|/Σ(|s| + |s′|) over all atoms, and is 1 where their spins are the same. The counts and the mean are over the shells above that have a principal value of 5 MHz or more in HSE06, and the mean is of the changes' sizes, in the principal value whose axis lies nearest to that of HSE06's largest. DD-PBE0 has nearly HSE06's share of exact exchange in this host, so their agreement is little test.", "DD-PBE0": {"overlap_of_the_atoms'_spins": 1.0, "shells_with_the_same_sign_of_a": "8 of 8", "same_strongest_shell": true, "mean_change_in_the_largest_principal_value_percent": 1}, "r²SCAN": {"overlap_of_the_atoms'_spins": 0.88, "shells_with_the_same_sign_of_a": "8 of 8", "same_strongest_shell": true, "mean_change_in_the_largest_principal_value_percent": 35}, "PBEsol": {"overlap_of_the_atoms'_spins": 0.67, "shells_with_the_same_sign_of_a": "8 of 8", "same_strongest_shell": true, "mean_change_in_the_largest_principal_value_percent": 59}}, "host_crystal": {"space_group": "P4_2/mnm", "primitive_cell_Å": ["0.0000 0.0000 3.2007", "4.7596 0.0000 0.0000", "0.0000 4.7596 0.0000"], "supercell_matrix": [[-2, 2, -1], [2, -1, -2], [-2, -2, 1]], "nearest_image_Å": 12.4}, "run_times": ["a rough start in PBEsol or PBEsol+U, an HSE06 relaxation, and the couplings in HSE06 and then in the three other methods, in VASP (120 atoms): 4,987 s on 16 vCPUs (AMD EPYC)."]}